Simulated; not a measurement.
{"formula": "CuAg7Zn4", "space_group": "P-1", "property": "relaxed structure and formation energy", "method": {"name": "r²SCAN", "program": "dft", "known_error": "On alloys and other crystals with few anions or none in our tests, it missed measured formation enthalpies by 0.05 eV per atom and volumes by 1.5% on average. Its competing phases and elements may have used any of our builds. Put on one zero, their energies agreed within 0.13 meV per atom in nine of ten, but about one magnetic run in fifty ended in another state."}, "notes": ["The hull is built from a list of measured and predicted phases of these elements, in the same method. Most of those were relaxed by a learned potential and then loosely by DFT, which in a few left the potential's cell as it was.", "In our tests the cohesive energies of 22 transition metals missed by 0.4 eV per atom on average, and a compound carries its elements' errors in proportion.", "The states at the Fermi level are averaged over about 0.1 eV.", "A label such as Ag1 counts that element's sites, in the structure's order.", "The formation energy is relative to fcc Cu, fcc Ag and hcp Zn.", "Our list of phases has no other structure of this formula, so none was compared."], "caution": "Some of these results are doubtful; see the notes after them.", "structure": {"cell": {"a": 5.042, "b": 5.501, "c": 7.126, "alpha": 73.23, "beta": 95.17, "gamma": 94.71}, "sites": [["Cu", "1a", 0, 0, 0], ["Ag", "1c", 0, 0.5, 0], ["Ag", "2i", 0.173, 0.9139, 0.6722], ["Ag", "2i", 0.3612, 0.3555, 0.3604], ["Ag", "2i", 0.4789, 0.2516, -0.0137], ["Zn", "2i", 0.1315, 0.4078, 0.6735], ["Zn", "2i", 0.3119, 0.873, 0.3151]], "relaxed_in": "r²SCAN", "before_relaxation": {"source": "a calculated one from the Alexandria database", "space_group": "P-1", "cell": {"a": 4.997, "b": 5.599, "c": 7.293, "alpha": 90.01, "beta": 103.94, "gamma": 92.04}, "sites": [["Cu", "1a", 0, 0, 0], ["Ag", "1c", 0, 0.5, 0], ["Ag", "2i", 0.2044, 0.9775, 0.6677], ["Ag", "2i", 0.3136, 0.2985, 0.3567], ["Ag", "2i", 0.4936, 0.2477, 0.0008], ["Zn", "2i", 0.195, 0.4784, 0.6775], ["Zn", "2i", 0.2779, 0.7964, 0.3096]]}}, "values": {"formation_energy_eV_per_atom": -0.008, "energy_above_hull_meV_per_atom": 42, "cohesive_energy_eV_per_atom": 2.5, "band_gap_eV": 0.0, "states_at_fermi_level_per_eV_per_atom": 0.25, "unenhanced_sommerfeld_coefficient_mJ_per_K2_per_mol_of_atoms": 0.59, "density_g_per_cm3": 9.53, "volume_Å3_per_atom": 15.68, "magnetic_order": "none", "dimensions_of_bonding": 3, "is_polar": false, "nearest_neighbours_Å": {"Cu–Zn": 2.58, "Zn–Zn": 2.6, "Ag–Zn": 2.67, "Cu–Ag": 2.68}, "neighbours": {"Cu": "4 Zn (2 at 2.58 and 2 at 2.81 Å) and 8 Ag at 2.68 to 3.05 Å [cuboctahedron]", "Ag1": "2 Zn at 2.67 Å, 2 Cu at 2.75 Å and 8 Ag (2 at 2.87, 4 at 2.89 and 2 at 2.96 Å) [cuboctahedron]", "Ag2": "1 Cu at 2.74 Å, 5 Zn (1 at 2.75, 3 at 2.77 and 1 at 2.82 Å) and 6 Ag at 2.84 to 2.99 Å [cuboctahedron]", "Ag3": "6 Zn at 2.70 to 2.86 Å and 7 Ag at 2.90 to 3.07 Å", "Ag4": "2 Cu at 2.68 and 3.05 Å, 3 Zn (1 at 2.69, 1 at 2.75 and 1 at 2.79 Å) and 7 Ag at 2.74 to 3.00 Å", "Zn1": "2 Zn at 2.60 and 2.66 Å, 7 Ag at 2.67 to 2.86 Å and 1 Cu at 2.81 Å", "Zn2": "1 Cu at 2.58 Å, 1 Zn at 2.60 Å and 8 Ag at 2.75 to 2.82 Å"}, "lowest_mixture_of_other_formulas": [{"formula": "Ag2Zn", "space_group": "P-62m", "share_of_atoms": 0.6, "formation_energy_eV_per_atom": -0.038, "structure_is_from": "Alexandria"}, {"formula": "Cu5Zn8", "space_group": "I-43m", "share_of_atoms": 0.217, "formation_energy_eV_per_atom": -0.126, "structure_is_from": "the Materials Project"}, {"formula": "Ag", "share_of_atoms": 0.183}], "energy_above_that_mixture_meV_per_atom": 42}, "notes_on_the_results": {"notes": ["DFT reaches this structure both by itself and after a learned potential has taken the relaxation's first steps. No distortion of lower symmetry was looked for, except any that an order of spins or orbitals brings, so the crystal may be unstable against one.", "The crystal's relaxation moved far from the starting structure.", "No lower state came from starting with parallel spins."]}, "run_times": {"relaxation_and_ground_state": ["The learned potential PET-MAD, first guess at the structure, which DFT may not use (12 atoms): 23 s on 4 vCPUs (AMD EPYC).", "r²SCAN single point, 2 runs (12 atoms, 48 k-points, spin-polarised): 34 to 36 s each on 4 vCPUs (Intel Xeon).", "r²SCAN single point, 4 runs (12 atoms): from 21 s (192 k-points, spin-polarised, light settings) to 42 s (480 k-points) on 16 vCPUs (Intel Xeon), summing to 1.9 min.", "r²SCAN relaxation, 3 runs (12 atoms): from 7 s (90 k-points, 5 steps) to 3.4 min (480 k-points, 12 steps) on 16 vCPUs, summing to 4.4 min.", "r²SCAN single point with band energies (12 atoms, 240 k-points, bands at 634 k-points): 37 s on 16 vCPUs (Intel Xeon).", "Together these used 1.9 vCPU-hours."]}}